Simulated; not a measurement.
{"formula": "Pd2CuAu2", "space_group": "C2/m", "property": "Mössbauer parameters", "of": {"nucleus": "197Au"}, "method": {"name": "r²SCAN", "program": "dft", "known_error": "Those of linear gold(I) were 11 to 38% too small, and those of square-planar gold(III) up to 1.9 mm/s off, most of all where the measured one is near zero."}, "notes": ["Spin–orbit coupling is left out, which can move the gradients at and beside Au. In our tests it moved some heavy elements' by next to nothing, and Bi's in Bi₂Se₃ by over half.", "Where the asymmetry is near 1, the signs and Vzz's axis say little."], "structure": {"cell": {"a": 8.855, "b": 3.878, "c": 8.935, "beta": 90.45}, "sites": [["Pd", "4i", 0.0523, 0, 0.3458], ["Pd", "4i", 0.1529, 0, 0.0514], ["Cu", "4i", 0.2515, 0, 0.7537], ["Au", "4i", 0.3486, 0, 0.4472], ["Au", "4i", 0.4485, 0, 0.1508]], "relaxed_in": "r²SCAN", "starting_structure": "a calculated one from the Alexandria database"}, "values": {"sites": {"Au1": {"isomer_shift_mm_per_s": null, "quadrupole_splitting_mm_per_s": -0.36, "Vzz_1e21_V_per_m2": -3.28, "asymmetry": 0.41, "Vzz_axis": "at 31° to its shortest bond (to Pd)"}, "Au2": {"isomer_shift_mm_per_s": null, "quadrupole_splitting_mm_per_s": 0.36, "Vzz_1e21_V_per_m2": 2.94, "asymmetry": 0.94, "Vzz_axis": "at 42° to its shortest bond (to Pd)"}}}, "ground_state": {"method": "r²SCAN", "program": "dft", "energy_above_hull_meV_per_atom": 28, "magnetic_order": "none"}, "notes_on_the_results": {"notes": ["The parameters are for atoms at rest. Velocities are for the γ ray of 77.3 keV. The splitting has the sign of eQVzz, for the ground level's tabulated quadrupole moment Q of +547 mb (Stone, IAEA, INDC(NDS)-0833, 2021). A site's number counts its element's sites in the structure's order.", "At Au1 the isomer shift comes out as +0.58 mm/s.", "At Au2 the isomer shift comes out as +1.04 mm/s.", "By Löwdin's projections in the DFT code, Au1's d orbitals hold 9.75 electrons, and dxy + dx²−y² − (dxz + dyz)/2 − dz² is +0.01, with z along the axis of Vzz; Au2's d orbitals hold 9.74 electrons, and dxy + dx²−y² − (dxz + dyz)/2 − dz² is +0.01, with z along the axis of Vzz. These counts move charge from anions to cations, so they compare only between sites with like neighbours, and to about 0.03 electron. A positive imbalance makes Vzz more positive, but uneven p orbitals, which aren't counted, often outweigh it.", "The isomer shift is against a source in Pt, from the density at the nucleus by a straight line that is fitted to the measured shifts of 12 sites. It misses those by nearly a fifth of their range, so the shift isn't given as a value."]}, "run_times": {"this_property": ["r²SCAN single point with electric field gradients (10 atoms, 2,904 k-points): 2.1 min on 16 vCPUs (Intel Xeon).", "r²SCAN single point with electric field gradients on a coarser k-mesh as a check (10 atoms, 1,296 k-points): 3.4 min on 16 vCPUs (Intel Xeon).", "r²SCAN single point (10 atoms, 648 k-points): 27 s on 16 vCPUs (AMD EPYC).", "Together these used 95 vCPU-minutes."]}}